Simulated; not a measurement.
{"formula": "La2Mo3O12", "space_group": "P-42_1m", "property": "refractive index and optical absorption", "method": {"name": "r²SCAN by independent particles, moved to HSE06's gap, without excitons, local fields, phonons or spin–orbit coupling", "program": "dft", "known_error": "In our tests on 54 crystals with direct gaps over 1.2 eV, it missed the refractive index measured below the gap by 3% on average, while Abbe numbers were about a quarter too high, and absorption near the edge was often only half the measured."}, "notes": ["r²SCAN misplaces the f levels of La, so the transitions from or to them are unreliable.", "The onsets share the error of HSE06's gap. In our tests on 35 oxides of early transition metals to which it gave over 4 eV, HSE06's gap was always wider than the measured one, mostly an edge of absorption, by 1.0 eV on average.", "The remaining notes are on the crystal's structure and ground state.", "In a wide-gap oxide of Ti, V, Nb, Ta, Mo or W, the gap in r²SCAN is typically 0 to 15% below the measured edge of absorption, by our tests."], "structure": {"cell": {"a": 7.67, "c": 10.978}, "sites": [["La", "4e", 0.1911, 0.6911, 0.262], ["Mo", "2a", 0, 0, 0], ["Mo", "4e", 0.2101, 0.7101, 0.6447], ["O", "4e", 0.1984, 0.6984, 0.4854], ["O", "4e", 0.3701, 0.8701, 0.6887], ["O", "8f", 0.0065, 0.7739, 0.7025], ["O", "8f", 0.0419, 0.8174, 0.0931]], "relaxed_in": "r²SCAN", "starting_structure": "a guess, made by putting other elements into another crystal's structure, and relaxing or resizing it with learned potentials"}, "values": {"refractive_index_at_long_wavelengths": 1.87, "electronic_permittivity": 3.49, "refractive_index_at_589_nm": 1.91, "refractive_index_at_589_nm_by_polarisation": {"across c": 1.9, "along c": 1.93}, "birefringence_at_long_wavelengths": 0.027, "birefringence_at_589_nm": 0.03, "abbe_number": 29, "onset_of_direct_absorption_at_1_per_μm_eV": 5.41, "onset_above_band_gap_eV": 0.19, "onset_of_direct_absorption_at_10_per_μm_eV": 5.69, "direct_absorption_at_589_nm_per_μm": 0, "efficiency_of_an_ideal_solar_cell_0.5_μm_thick_by_direct_absorption_percent": 0.0}, "ground_state": {"method": "r²SCAN", "program": "dft", "energy_above_hull_meV_per_atom": 16, "magnetic_order": "none"}, "notes_on_the_results": {"notes": ["Every transition is moved up by 1.04 eV, which makes the least direct gap 5.21 eV, as in HSE06. That is also its band gap.", "The transition across r²SCAN's least direct gap, at Γ, is weak: its Kane energy 2|p|²/m is 0.02 eV, as a mean over polarisations (0.03 across c and 0.00 along c). That is summed over the 2 transitions within about 0.03 eV of the lowest. The first transition at that point whose mean Kane energy is 1 eV or more lies 0.66 eV higher.", "Up to 12 eV, the mean ε₂, smoothed, has peaks of 7.6 at 6.2 eV and 4.4 at 9.0 eV.", "The remaining notes are on the crystal's structure and ground state.", "The crystal lies 16 meV per atom above another structure of this formula, in space group C2/c."]}, "run_times": {"this_property": ["HSE06 single point with band energies (34 atoms, 8 k-points, bands at 2 k-points): 54 s on 16 vCPUs (AMD EPYC).", "r²SCAN single point with independent-particle optics (34 atoms, 36 k-points, 204 empty bands): 10 min on 16 vCPUs (AMD EPYC).", "r²SCAN single point with independent-particle optics (34 atoms, 36 k-points, 1 k-point for the optics, 145 empty bands): 1.8 min on 4 vCPUs (AMD EPYC).", "Together these used 3.0 vCPU-hours."]}}